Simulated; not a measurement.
{"material": "Mo(110) on BaO-ended BaTiO₃(001) (cubic perovskite structure)", "family": "metal films on oxides and halides", "design": {"metal": "Mo(110)", "substrate": "BaTiO3(001):BaO"}, "interface": "Mo(110) on BaO-ended BaTiO₃(001) (cubic perovskite structure)", "metal_structure": "bcc", "model": "A clean film on a clean face, at 0 K. It is strained to a common cell with at least six of its atoms to a layer, and never to a smaller one or a multiple of that, even where the two lattices match, so it usually meets the face at many different sites. The work of adhesion is the work to part them, or twice the metal's surface energy if that is less. The contact angle follows from it by the Young–Dupré equation.", "method": "r²SCAN+rVV10 with PAW at 450 eV, in the DFT code. The learned potential PET-MAD searched for the face's reconstruction and the film's placing, and DFT relaxed the lowest that it found, with the ceramic's lower half held and the film's outer layers rigid. There is no dipole correction. Each material's crystal and surface energy, and an insulator's band edges, were calculated once beforehand, and aren't among this design's timed runs.", "check_against_measurements": {"summary": "The work of adhesion was compared with published wetting, mostly read at second hand (Harding 1970, Ogino 1973, Li 1992, Gladkikh 2015, and others). Nearly all is of liquid drops, whose works were divided by 0.78, the median ratio of the liquids' measured tensions to the calculated surface energies. On 46 pairs, changes were 0.73 J/m² off, against 0.84 for predicting none, but changes of substrate alone were no better than predicting none, and Fe, Co and Ni on silica came out about 1 J/m² too low. So the least change is supported only for a change of metal. A single contact angle, fitted to all pairs, does better, at 0.60. Pairs that reacted in the laboratory were left out, though some are allowed here, such as Ti on MgO. The angle was not scored, and the height and the barrier are unchecked. Three pairs that were found later, on Y₂O₃ and BaTiO₃, were missed by 0.4 to 0.6 J/m², and leave those figures nearly as they are. Only 16 of the listed crystals were compared, so the rest are unchecked, as are films of Sb, Bi and compounds.", "properties": {"work of adhesion": {"bar": "missed, with an error in a change of 0.73 J/m² where at most 0.45 was allowed, and 73% of signs right where 80% were needed", "least_change_taken_as_resolved": "0.8 J/m²"}}, "failed": {"a work of adhesion's change between two substrates": "an error in a change of 0.68 J/m², against a bar of 0.45 and 0.60 for predicting no change"}}, "warnings": ["A barrier below about 1 eV may be no barrier at all, since r²SCAN's Fermi level stops near its own conduction edge, which lies up to 0.8 eV below HSE06's.", "There is no Hubbard U, and no spin unless the metal is a magnet, so electrons that pass to the oxide's cations are poorly described."], "caution": "Some of these results are doubtful; see the notes after them.", "work_of_adhesion_J_per_m2": 1.01, "work_to_part_J_per_m2": 1.01, "work_to_part_before_sides_relax_J_per_m2": 1.86, "work_to_part_by_PET_MAD_J_per_m2": 0.67, "contact_angle_degrees": 134, "metal_surface_energy_J_per_m2": 3.37, "ceramic_surface_energy_mean_of_both_faces_J_per_m2": 1.28, "first_layer_above_highest_ceramic_atom_angstrom": 2.41, "first_layer_to_nearest_ceramic_atom": {"Mo–Ba": {"least_angstrom": 3.61, "mean_angstrom": 3.87}, "Mo–O": {"least_angstrom": 1.83, "mean_angstrom": 3.61}, "Mo–Ti": {"least_angstrom": 5.13, "mean_angstrom": 5.67}}, "in_the_top_angstrom_of_a_cell_of_the_bare_face": "1 O and 1 Ba", "area_angstrom2": 63.4, "film_principal_strains": [0.0344, -0.0248], "angle_as_laid_between_film_shortest_in_plane_bond_and_face_shortest_repeat_degrees": 0.0, "k_mesh": [3, 3, 1], "electron_barrier_with_HSE06_edges_eV": 0.65, "ceramic_HSE06_gap_on_its_mesh_eV": 3.25, "barrier_range_over_the_middle_atoms_eV": 1.38, "barrier_definition": "The bulk's HSE06 conduction edge, lined up on the electrostatic potential at the slab's middle atoms, less the slab's r²SCAN+rVV10 Fermi level. The range is the span of those atoms' line-ups. That span is between single sites of a thin, relaxed slab, and isn't the mean's error. In 173 test designs the innermost atoms alone moved the mean by at most about 0.25 eV.", "bulk_HSE06_and_r2SCAN_edges_seconds_on_16_CPUs": 14, "structure_relaxed_by_PET_MAD": {"cell_angstrom": [[7.965, 0.0, 0.0], [0.0, 7.965, 0.0], [0.0, 0.0, 31.206]], "elements": ["Ba", "Ba", "Ba", "Ba", "O", "O", "O", "O", "Ti", "Ti", "Ti", "Ti", "O", "O", "O", "O", "O", "O", "O", "O", "Ba", "Ba", "Ba", "Ba", "O", "O", "O", "O", "Ti", "Ti", "Ti", "Ti", "O", "O", "O", "O", "O", "O", "O", "O", "Ba", "Ba", "Ba", "Ba", "O", "O", "O", "O", "Ti", "Ti", "Ti", "Ti", "O", "O", "O", "O", "O", "O", "O", "O", "Mo", "Mo", "Mo", "Mo", "Mo", "Mo", "Mo", "Mo", "Mo", "Mo", "Mo", "Mo", "Mo", "Mo", "Mo", "Mo", "Mo", "Mo", "Mo", "Mo", "Mo", "Mo", "Mo", "Mo", "Mo", "Mo", "Mo", "Mo", "Mo", "Mo", "Mo", "Mo", "Mo", "Mo", "Mo", "Mo"], "positions_angstrom": [[-0.018, 7.948, 15.584], [-0.03, 3.986, 15.598], [3.979, 7.941, 15.61], [3.972, 3.988, 15.609], [2.007, 5.99, 15.457], [1.996, 1.973, 16.649], [5.985, 5.98, 15.453], [5.984, 2.007, 15.446], [1.953, 5.952, 13.656], [1.967, 1.981, 13.337], [5.925, 5.943, 13.639], [5.921, 1.966, 13.652], [8.005, 5.98, 13.561], [8.065, 2.001, 13.68], [3.999, 5.977, 13.56], [3.933, 2.004, 13.674], [2.014, 0.086, 13.677], [2.008, 3.922, 13.686], [5.98, 0.028, 13.558], [5.984, 3.993, 13.555], [-0.048, -0.044, 11.509], [-0.049, 4.02, 11.507], [4.016, -0.046, 11.506], [4.017, 4.019, 11.505], [1.998, 5.974, 11.492], [1.989, 1.994, 11.538], [5.978, 5.978, 11.47], [5.975, 1.996, 11.489], [1.991, 5.974, 9.522], [1.991, 1.991, 9.522], [5.974, 5.974, 9.522], [5.974, 1.991, 9.522], [0.0, 5.974, 9.522], [0.0, 1.991, 9.522], [3.982, 5.974, 9.522], [3.982, 1.991, 9.522], [1.991, 0.0, 9.522], [1.991, 3.982, 9.522], [5.974, 0.0, 9.522], [5.974, 3.982, 9.522], [0.009, 0.009, 7.445], [0.009, 3.991, 7.445], [3.992, 0.009, 7.445], [3.992, 3.991, 7.445], [1.979, 5.961, 7.501], [1.979, 1.978, 7.501], [5.961, 5.961, 7.501], [5.961, 1.978, 7.501], [2.067, 6.048, 5.63], [2.067, 2.065, 5.63], [6.05, 6.048, 5.63], [6.05, 2.065, 5.63], [7.863, 5.91, 5.5], [7.863, 1.928, 5.5], [3.881, 5.91, 5.5], [3.881, 1.928, 5.5], [1.928, 7.863, 5.5], [1.928, 3.88, 5.5], [5.911, 7.863, 5.5], [5.911, 3.88, 5.5], [4.647, 2.821, 19.153], [1.977, 1.964, 18.466], [7.285, 1.101, 19.146], [4.618, 5.489, 19.151], [1.981, 4.599, 19.089], [7.376, 3.716, 19.156], [4.55, 0.202, 19.156], [1.972, 7.283, 19.089], [7.303, 6.402, 19.146], [5.957, 1.964, 21.262], [3.302, 1.064, 21.241], [0.688, 0.244, 21.201], [5.952, 4.62, 21.262], [3.259, 3.677, 21.2], [0.647, 2.86, 21.243], [5.962, 7.271, 21.261], [3.295, 6.368, 21.256], [0.652, 5.521, 21.256], [4.629, 2.844, 23.484], [1.974, 1.959, 23.484], [7.284, 1.074, 23.484], [4.629, 5.499, 23.484], [1.974, 4.614, 23.484], [7.284, 3.729, 23.484], [4.629, 0.189, 23.484], [1.974, 7.269, 23.484], [7.284, 6.384, 23.484], [5.956, 1.959, 25.706], [3.301, 1.074, 25.706], [0.646, 0.189, 25.706], [5.956, 4.614, 25.706], [3.301, 3.729, 25.706], [0.646, 2.844, 25.706], [5.956, 7.269, 25.706], [3.301, 6.384, 25.706], [0.646, 5.499, 25.706]]}, "structure_relaxed_by_DFT": {"cell_angstrom": [[7.965, 0.0, 0.0], [0.0, 7.965, 0.0], [0.0, 0.0, 31.206]], "elements": ["Ba", "Ba", "Ba", "Ba", "O", "O", "O", "O", "Ti", "Ti", "Ti", "Ti", "O", "O", "O", "O", "O", "O", "O", "O", "Ba", "Ba", "Ba", "Ba", "O", "O", "O", "O", "Ti", "Ti", "Ti", "Ti", "O", "O", "O", "O", "O", "O", "O", "O", "Ba", "Ba", "Ba", "Ba", "O", "O", "O", "O", "Ti", "Ti", "Ti", "Ti", "O", "O", "O", "O", "O", "O", "O", "O", "Mo", "Mo", "Mo", "Mo", "Mo", "Mo", "Mo", "Mo", "Mo", "Mo", "Mo", "Mo", "Mo", "Mo", "Mo", "Mo", "Mo", "Mo", "Mo", "Mo", "Mo", "Mo", "Mo", "Mo", "Mo", "Mo", "Mo", "Mo", "Mo", "Mo", "Mo", "Mo", "Mo", "Mo", "Mo", "Mo"], "positions_angstrom": [[-0.03, 7.942, 15.557], [-0.043, 3.994, 15.577], [4.005, 7.935, 15.579], [4.002, 3.997, 15.577], [2.007, 5.989, 15.438], [1.99, 1.975, 16.626], [5.983, 5.979, 15.421], [5.985, 2.007, 15.414], [1.967, 5.941, 13.631], [1.976, 1.976, 13.33], [5.943, 5.947, 13.596], [5.938, 1.97, 13.613], [7.996, 5.984, 13.529], [8.054, 2.005, 13.64], [3.994, 5.98, 13.526], [3.932, 2.009, 13.641], [2.011, 0.088, 13.65], [2.005, 3.933, 13.655], [5.981, 0.025, 13.521], [5.983, 3.995, 13.518], [-0.04, -0.042, 11.499], [-0.041, 4.018, 11.499], [4.015, -0.043, 11.499], [4.016, 4.019, 11.496], [1.997, 5.975, 11.477], [1.991, 1.992, 11.527], [5.978, 5.978, 11.457], [5.975, 1.996, 11.474], [1.991, 5.974, 9.522], [1.991, 1.991, 9.522], [5.974, 5.974, 9.522], [5.974, 1.991, 9.522], [0.0, 5.974, 9.522], [0.0, 1.991, 9.522], [3.982, 5.974, 9.522], [3.982, 1.991, 9.522], [1.991, 0.0, 9.522], [1.991, 3.982, 9.522], [5.974, 0.0, 9.522], [5.974, 3.982, 9.522], [0.009, 0.009, 7.445], [0.009, 3.991, 7.445], [3.992, 0.009, 7.445], [3.992, 3.991, 7.445], [1.979, 5.961, 7.501], [1.979, 1.978, 7.501], [5.961, 5.961, 7.501], [5.961, 1.978, 7.501], [2.067, 6.048, 5.63], [2.067, 2.065, 5.63], [6.05, 6.048, 5.63], [6.05, 2.065, 5.63], [7.863, 5.91, 5.5], [7.863, 1.928, 5.5], [3.881, 5.91, 5.5], [3.881, 1.928, 5.5], [1.928, 7.863, 5.5], [1.928, 3.88, 5.5], [5.911, 7.863, 5.5], [5.911, 3.88, 5.5], [4.654, 2.831, 19.109], [1.982, 1.966, 18.458], [7.272, 1.093, 19.107], [4.647, 5.502, 19.094], [1.962, 4.61, 19.1], [7.309, 3.725, 19.126], [4.616, 0.197, 19.127], [1.996, 7.277, 19.099], [7.277, 6.387, 19.09], [5.962, 1.962, 21.237], [3.307, 1.066, 21.24], [0.685, 0.224, 21.194], [5.956, 4.624, 21.234], [3.275, 3.699, 21.195], [0.652, 2.856, 21.24], [5.969, 7.266, 21.233], [3.308, 6.381, 21.23], [0.65, 5.507, 21.23], [4.635, 2.847, 23.449], [1.98, 1.962, 23.449], [7.29, 1.077, 23.449], [4.635, 5.502, 23.449], [1.98, 4.616, 23.449], [7.29, 3.732, 23.449], [4.635, 0.192, 23.449], [1.98, 7.272, 23.449], [7.29, 6.386, 23.449], [5.962, 1.962, 25.672], [3.307, 1.077, 25.672], [0.652, 0.192, 25.672], [5.962, 4.616, 25.672], [3.307, 3.732, 25.672], [0.652, 2.846, 25.672], [5.962, 7.271, 25.672], [3.307, 6.386, 25.672], [0.652, 5.502, 25.672]]}, "notes_on_the_results": {"warnings": ["This interface has reacted: the film has pulled 1 O out of place, breaking each one's shortest bond to the ceramic. So these works are not those of an intact interface.", "The ceramic's highest atom, from which the height is taken, is one O that stands 1.20 Å higher than the top of the bare face. It needn't have risen alone."]}, "run_times": ["search of a film's placings with PET-MAD (96 atoms): 205 s on 16 vCPUs (AMD EPYC).", "r²SCAN+rVV10 relaxation of a slab, 5 runs (36 to 96 atoms): 33 to 432 s each on 16 vCPUs (AMD EPYC, Intel Xeon).", "r²SCAN+rVV10 levels of a slab (96 atoms): 82 s on 16 vCPUs (AMD EPYC)."]}